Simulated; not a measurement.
{"formula": "ZrSi", "space_group": "Cmcm", "property": "vacancy", "of": {"defect": "Zr vacancy", "charge": 0}, "method": {"name": "r²SCAN supercell, relaxed in a fixed cell", "program": "dft", "known_error": "In 25 pure metals the vacancy's energy was 0.3 eV from the measured one on average and up to 1.1 eV off; no alloy or metallic compound was checked, and of magnetic compounds only two oxides, whose O vacancies were 0.3 and 0.9 eV too high."}, "notes": ["It is in a supercell of 48 atoms that repeats every 9.9 Å.", "In the compound the chemical potential of Zr is at most its element's, and wherever it is lower, the vacancy costs less by as much."], "values": {"formation_energy_with_its_atom_put_in_its_element_eV": 3.9, "the_same_with_no_atom_moved_eV": 4.05, "element_as": "ω-Zr (space group P6/mmm, lower in r²SCAN than its usual form)", "change_of_net_moment_muB": 0.0}, "structure": {"cell": {"a": 3.768, "b": 9.945, "c": 3.761}, "sites": [["Zr", "4c", 0, 0.1451, 0.25], ["Si", "4c", 0, 0.4221, 0.25]], "relaxed_in": "r²SCAN", "starting_structure": "a measured one from the Crystallography Open Database"}, "ground_state": {"method": "r²SCAN", "program": "dft", "energy_above_hull_meV_per_atom": 0, "magnetic_order": "none"}, "notes_on_the_results": {"notes": ["Relaxing moves the nearest atoms: 7 Si by 0.06 Å inwards on average.", "A learned potential (PET-OMat) gave DFT its first guess, and found no other low minimum by pushing the atoms around this vacancy."]}, "run_times": {"this_property": ["The learned potential PET-OMat, relaxations of a supercell with a vacancy (47 atoms, 1 defect position): 26 s on 16 vCPUs (Intel Xeon).", "r²SCAN relaxation in a fixed cell, 2 runs (3×3×3 k-mesh, 4 steps): 57 s (48 atoms) and 66 s (47 atoms) on 16 vCPUs (AMD EPYC).", "r²SCAN single point, 4 runs (47 atoms): from 18 s (3×3×3 k-mesh) to 2.4 min (3×3×3 k-mesh, spin-polarised) on 16 vCPUs, summing to 5.4 min.", "r²SCAN single point, 2 runs (4 atoms): 6 s (324 k-points) and 19 s (2,304 k-points) on 4 vCPUs (Intel Xeon).", "Together these used 2.1 vCPU-hours.", "Its runs, timed or not, include those on the perfect crystal, but not any shared ones behind its element's energy."]}}